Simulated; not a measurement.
{"formula": "BiInTa2O8", "space_group": "P-1", "property": "infrared spectrum", "method": {"name": "r²SCAN, from the harmonic vibrations at Γ and the Born charges", "program": "dft", "known_error": "In our tests of r²SCAN on 200 measured infrared and Raman lines of 41 crystals, half of the frequencies were within 1.6% and nine in ten within 7%, soft ones worst, but no intensity was compared with a measurement."}, "notes": ["By symmetry, the optical modes are 36Ag, seen in Raman spectra alone; and 33Au, seen in infrared spectra alone.", "Only a few kinds of bond are examined in naming a mode's motion, so it may also stretch others.", "The lines are at their harmonic, transverse frequencies. Stability away from Γ wasn't calculated. Intensities are areas, averaged over directions and for a mole of the formula as it's written. A relative one has the largest as 100, and is null where symmetry forbids the line. Only the main shares of the kinetic energy are given.", "The values leave out spin–orbit coupling.", "The remaining notes are on the crystal's structure and ground state.", "With spin–orbit coupling a gap in r²SCAN is usually too narrow, so it needn't be nearer the real one than the gap without."], "caution": "Some of these results are doubtful; see the notes after them.", "structure": {"cell": {"a": 5.368, "b": 7.6, "c": 7.643, "alpha": 100.68, "beta": 91.41, "gamma": 91.85}, "sites": [["Bi", "2i", 0.2477, 0.12, 0.3693], ["In", "2i", 0.2186, 0.1818, 0.8665], ["Ta", "2i", 0.2519, 0.6791, 0.8255], ["Ta", "2i", 0.2788, 0.654, 0.3196], ["O", "2i", 0.0241, 0.8347, 0.3746], ["O", "2i", 0.0694, 0.4429, 0.2918], ["O", "2i", 0.0891, 0.906, 0.8213], ["O", "2i", 0.1317, 0.6782, 0.0596], ["O", "2i", 0.3647, 0.6714, 0.5643], ["O", "2i", 0.4114, 0.4376, 0.8009], ["O", "2i", 0.4313, 0.199, 0.1037], ["O", "2i", 0.4912, 0.8877, 0.3154]], "relaxed_in": "r²SCAN", "starting_structure": "a calculated one from the Alexandria database"}, "values": {"infrared_active_lines": 33, "strongest_line_cm-1": 465, "its_intensity_km_per_mol": 1317, "total_intensity_km_per_mol": 17182, "highest_polar_longitudinal_frequency_cm-1": 854, "lines": [{"frequency_cm-1": 51, "symmetry": "Ag", "relative_intensity": null, "raman_active": true, "kinetic_energy": "Bi 55%, Ta 35%"}, {"frequency_cm-1": 62, "symmetry": "Ag", "relative_intensity": null, "raman_active": true, "kinetic_energy": "Ta 40%, In 27%, Bi 25%"}, {"frequency_cm-1": 71, "symmetry": "Au", "relative_intensity": 26, "raman_active": false, "kinetic_energy": "Bi 68%, Ta 17%"}, {"frequency_cm-1": 80, "symmetry": "Ag", "relative_intensity": null, "raman_active": true, "kinetic_energy": "Bi 53%, Ta 27%"}, {"frequency_cm-1": 91, "symmetry": "Ag", "relative_intensity": null, "raman_active": true, "kinetic_energy": "Bi 80%"}, {"frequency_cm-1": 95, "symmetry": "Ag", "relative_intensity": null, "raman_active": true, "kinetic_energy": "Ta 41%, Bi 29%, In 23%"}, {"frequency_cm-1": 99, "symmetry": "Au", "relative_intensity": 19, "raman_active": false, "kinetic_energy": "Bi 63%, Ta 23%"}, {"frequency_cm-1": 105, "symmetry": "Au", "relative_intensity": 1, "raman_active": false, "kinetic_energy": "Bi 45%, Ta 25%, In 24%"}, {"frequency_cm-1": 116, "symmetry": "Ag", "relative_intensity": null, "raman_active": true, "kinetic_energy": "Ta 65%"}, {"frequency_cm-1": 120, "symmetry": "Ag", "relative_intensity": null, "raman_active": true, "kinetic_energy": "Ta 42%, In 38%, O 15%"}, {"frequency_cm-1": 140, "symmetry": "Au", "relative_intensity": 40, "raman_active": false, "kinetic_energy": "In 35%, Ta 34%, O 24%"}, {"frequency_cm-1": 146, "symmetry": "Ag", "relative_intensity": null, "raman_active": true, "kinetic_energy": "Ta 52%, In 25%, O 16%"}, {"frequency_cm-1": 152, "symmetry": "Au", "relative_intensity": 25, "raman_active": false, "kinetic_energy": "Ta 37%, In 29%, O 21%"}, {"frequency_cm-1": 156, "symmetry": "Ag", "relative_intensity": null, "raman_active": true, "kinetic_energy": "Ta 32%, In 30%, O 29%"}, {"frequency_cm-1": 159, "symmetry": "Au", "relative_intensity": 23, "raman_active": false, "kinetic_energy": "O 64%, In 18%, Ta 17%"}, {"frequency_cm-1": 161, "symmetry": "Ag", "relative_intensity": null, "raman_active": true, "kinetic_energy": "Ta 42%, O 36%, In 19%"}, {"frequency_cm-1": 176, "symmetry": "Au", "relative_intensity": 20, "raman_active": false, "kinetic_energy": "In 34%, Ta 32%, O 32%"}, {"frequency_cm-1": 177, "symmetry": "Ag", "relative_intensity": null, "raman_active": true, "kinetic_energy": "O 65%, Ta 16%, In 16%"}, {"frequency_cm-1": 181, "symmetry": "Au", "relative_intensity": 13, "raman_active": false, "kinetic_energy": "Ta 60%, O 26%"}, {"frequency_cm-1": 190, "symmetry": "Au", "relative_intensity": 16, "raman_active": false, "kinetic_energy": "Ta 50%, O 24%, In 23%"}, {"frequency_cm-1": 199, "symmetry": "Au", "relative_intensity": 55, "raman_active": false, "kinetic_energy": "O 59%, In 29%"}, {"frequency_cm-1": 199, "symmetry": "Ag", "relative_intensity": null, "raman_active": true, "kinetic_energy": "Ta 53%, O 27%, In 19%"}, {"frequency_cm-1": 203, "symmetry": "Ag", "relative_intensity": null, "raman_active": true, "kinetic_energy": "O 61%, Ta 21%, In 16%"}, {"frequency_cm-1": 211, "symmetry": "Au", "relative_intensity": 50, "raman_active": false, "kinetic_energy": "O 79%, Ta 16%"}, {"frequency_cm-1": 232, "symmetry": "Au", "relative_intensity": 32, "raman_active": false, "kinetic_energy": "O 78%, Ta 16%"}, {"frequency_cm-1": 239, "symmetry": "Ag", "relative_intensity": null, "raman_active": true, "kinetic_energy": "O 84%"}, {"frequency_cm-1": 244, "symmetry": "Ag", "relative_intensity": null, "raman_active": true, "kinetic_energy": "O 85%"}, {"frequency_cm-1": 256, "symmetry": "Au", "relative_intensity": 39, "raman_active": false, "kinetic_energy": "O 44%, Ta 43%"}, {"frequency_cm-1": 263, "symmetry": "Ag", "relative_intensity": null, "raman_active": true, "kinetic_energy": "O 67%, Ta 25%"}, {"frequency_cm-1": 265, "symmetry": "Au", "relative_intensity": 80, "raman_active": false, "kinetic_energy": "O 84%"}, {"frequency_cm-1": 281, "symmetry": "Au", "relative_intensity": 68, "raman_active": false, "kinetic_energy": "O 88%"}, {"frequency_cm-1": 283, "symmetry": "Ag", "relative_intensity": null, "raman_active": true, "kinetic_energy": "O 81%"}, {"frequency_cm-1": 289, "symmetry": "Au", "relative_intensity": 60, "raman_active": false, "kinetic_energy": "O 81%"}, {"frequency_cm-1": 295, "symmetry": "Au", "relative_intensity": 28, "raman_active": false, "kinetic_energy": "O 82%, Ta 15%"}, {"frequency_cm-1": 299, "symmetry": "Au", "relative_intensity": 44, "raman_active": false, "kinetic_energy": "O 92%"}, {"frequency_cm-1": 321, "symmetry": "Ag", "relative_intensity": null, "raman_active": true, "kinetic_energy": "O 87%"}, {"frequency_cm-1": 326, "symmetry": "Ag", "relative_intensity": null, "raman_active": true, "kinetic_energy": "O 94%"}, {"frequency_cm-1": 334, "symmetry": "Au", "relative_intensity": 77, "raman_active": false, "kinetic_energy": "O 90%"}, {"frequency_cm-1": 340, "symmetry": "Ag", "relative_intensity": null, "raman_active": true, "kinetic_energy": "O 82%"}, {"frequency_cm-1": 346, "symmetry": "Au", "relative_intensity": 25, "raman_active": false, "kinetic_energy": "O 92%"}, {"frequency_cm-1": 351, "symmetry": "Ag", "relative_intensity": null, "raman_active": true, "kinetic_energy": "O 83%"}, {"frequency_cm-1": 358, "symmetry": "Ag", "relative_intensity": null, "raman_active": true, "kinetic_energy": "O 89%"}, {"frequency_cm-1": 384, "symmetry": "Au", "relative_intensity": 25, "raman_active": false, "kinetic_energy": "O 98%"}, {"frequency_cm-1": 389, "symmetry": "Ag", "relative_intensity": null, "raman_active": true, "kinetic_energy": "O 95%"}, {"frequency_cm-1": 400, "symmetry": "Ag", "relative_intensity": null, "raman_active": true, "kinetic_energy": "O 94%"}, {"frequency_cm-1": 406, "symmetry": "Au", "relative_intensity": 92, "raman_active": false, "kinetic_energy": "O 97%"}, {"frequency_cm-1": 412, "symmetry": "Au", "relative_intensity": 10, "raman_active": false, "kinetic_energy": "O 97%"}, {"frequency_cm-1": 414, "symmetry": "Ag", "relative_intensity": null, "raman_active": true, "kinetic_energy": "O 98%"}, {"frequency_cm-1": 424, "symmetry": "Ag", "relative_intensity": null, "raman_active": true, "kinetic_energy": "O 97%"}, {"frequency_cm-1": 444, "symmetry": "Ag", "relative_intensity": null, "raman_active": true, "kinetic_energy": "O 95%"}, {"frequency_cm-1": 456, "symmetry": "Au", "relative_intensity": 48, "raman_active": false, "kinetic_energy": "O 97%", "motion": "stretches Ta–O"}, {"frequency_cm-1": 465, "symmetry": "Au", "relative_intensity": 100, "raman_active": false, "kinetic_energy": "O 97%"}, {"frequency_cm-1": 482, "symmetry": "Ag", "relative_intensity": null, "raman_active": true, "kinetic_energy": "O 99%", "motion": "stretches Ta–O"}, {"frequency_cm-1": 495, "symmetry": "Au", "relative_intensity": 23, "raman_active": false, "kinetic_energy": "O 98%", "motion": "stretches Ta–O"}, {"frequency_cm-1": 528, "symmetry": "Ag", "relative_intensity": null, "raman_active": true, "kinetic_energy": "O 97%", "motion": "stretches Ta–O"}, {"frequency_cm-1": 582, "symmetry": "Ag", "relative_intensity": null, "raman_active": true, "kinetic_energy": "O 96%", "motion": "stretches Ta–O"}, {"frequency_cm-1": 587, "symmetry": "Au", "relative_intensity": 82, "raman_active": false, "kinetic_energy": "O 98%", "motion": "stretches Ta–O"}, {"frequency_cm-1": 587, "symmetry": "Ag", "relative_intensity": null, "raman_active": true, "kinetic_energy": "O 97%", "motion": "stretches Ta–O"}, {"frequency_cm-1": 596, "symmetry": "Au", "relative_intensity": 51, "raman_active": false, "kinetic_energy": "O 99%", "motion": "stretches Ta–O"}, {"frequency_cm-1": 607, "symmetry": "Au", "relative_intensity": 63, "raman_active": false, "kinetic_energy": "O 98%", "motion": "stretches Ta–O"}, {"frequency_cm-1": 611, "symmetry": "Ag", "relative_intensity": null, "raman_active": true, "kinetic_energy": "O 98%", "motion": "stretches Ta–O"}, {"frequency_cm-1": 619, "symmetry": "Au", "relative_intensity": 35, "raman_active": false, "kinetic_energy": "O 97%", "motion": "stretches Ta–O"}, {"frequency_cm-1": 621, "symmetry": "Ag", "relative_intensity": null, "raman_active": true, "kinetic_energy": "O 98%", "motion": "stretches Ta–O"}, {"frequency_cm-1": 656, "symmetry": "Ag", "relative_intensity": null, "raman_active": true, "kinetic_energy": "O 96%", "motion": "stretches Ta–O"}, {"frequency_cm-1": 672, "symmetry": "Au", "relative_intensity": 14, "raman_active": false, "kinetic_energy": "O 98%", "motion": "stretches Ta–O"}, {"frequency_cm-1": 721, "symmetry": "Ag", "relative_intensity": null, "raman_active": true, "kinetic_energy": "O 97%", "motion": "stretches Ta–O"}, {"frequency_cm-1": 818, "symmetry": "Au", "relative_intensity": 20, "raman_active": false, "kinetic_energy": "O 99%", "motion": "stretches Ta–O"}, {"frequency_cm-1": 851, "symmetry": "Au", "relative_intensity": 1, "raman_active": false, "kinetic_energy": "O 98%", "motion": "stretches Ta–O"}, {"frequency_cm-1": 872, "symmetry": "Ag", "relative_intensity": null, "raman_active": true, "kinetic_energy": "O 99%", "motion": "stretches Ta–O"}]}, "ground_state": {"method": "r²SCAN", "program": "dft", "energy_above_hull_meV_per_atom": 29, "magnetic_order": "none"}, "notes_on_the_results": {"notes": ["The second strongest line, at 406 cm⁻¹, is 92% as strong as the strongest, so a small error could make them change places.", "The Born charges, as means over directions and each element's atoms, are 4.76 for Bi, 3.79 for In, 7.08 for Ta and −2.84 for O. A line's dipole needn't follow from the mean Born charges, since their principal values run from 3.82 to 5.53 for Bi and from −5.85 to −1.20 for O.", "The remaining notes are on the crystal's structure and ground state.", "Without spin–orbit coupling, a wide gap in r²SCAN of an oxide of Bi is typically within about 10% of the measured edge of absorption."]}, "run_times": {"this_property": ["r²SCAN DFPT Γ-point phonons, permittivity and Born charges with their ground state (24 atoms, 36 k-points, further k-points of its own for the field's response): 1.9 min on 16 vCPUs (Intel Xeon)."]}}